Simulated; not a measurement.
{"formula": "LiCa3SbO6", "space_group": "R-3c", "property": "band gap under pressure", "method": {"name": "r²SCAN, from cells of slightly less and more volume with the shape and atoms relaxed, at 0 K", "program": "dft", "known_error": "In our tests of r²SCAN on nine mostly stiff crystals without moments, the gap's dE/d ln V was on average 1.0 eV from the measured one and its dE/dP 7 meV per GPa, though a soft crystal's error per GPa can be many times that."}, "notes": ["The slopes leave out spin–orbit coupling, which can change them.", "The remaining notes are on the crystal's structure and ground state.", "The gap in r²SCAN is typically 20 to 30% too narrow, by our tests."], "values": {"gap_slope_with_pressure_meV_per_GPa": 65.6, "gap_slope_with_log_volume_eV": -6.52, "least_direct_gap_slope_with_log_volume_eV": -6.87, "hydrostatic_bulk_modulus_GPa": 99.5}, "structure": {"cell": {"a": 9.387, "c": 10.824}, "sites": [["Li", "6a", 0, 0, 0.25], ["Ca", "18e", 0.3458, 0, 0.25], ["Sb", "6b", 0, 0, 0], ["O", "36f", 0.0332, 0.1864, 0.3945]], "relaxed_in": "r²SCAN", "starting_structure": "a calculated one from the Materials Cloud three-dimensional crystals database, as copied in the data set Massive Atomic Diversity"}, "ground_state": {"method": "r²SCAN", "program": "dft", "energy_above_hull_meV_per_atom": 0, "band_gap_eV": 4.46, "band_gap_with_spin_orbit_eV": 4.47, "magnetic_order": "none"}, "notes_on_the_results": {"notes": ["With 2% less and more volume (steps of 0.02 in ln V), and the shape and atoms relaxed, the pressure changes by +2.09 and −1.89 GPa, which is a bulk modulus of 99.5 GPa. Each 1% of volume changes a by 0.34% and c by 0.31%.", "The r²SCAN gap changes by +127 meV when squeezed and by −134 meV when stretched, so dE/d ln V is −6.52 eV and dE/dP is 65.6 meV per GPa.", "The least direct gap changes by +139 meV when squeezed and by −136 meV when stretched, so its dE/d ln V is −6.87 eV and its dE/dP is 69.0 meV per GPa."]}, "run_times": {"this_property": ["r²SCAN relaxation in a fixed cell, 5 runs (22 atoms, 128 k-points): from 9 s (1 step) to 16 s (4 steps) on 16 vCPUs (AMD EPYC), summing to 61 s.", "r²SCAN single point with band energies, 3 runs (22 atoms, 54 k-points, bands at 24 k-points): 19 to 20 s each on 4 vCPUs (AMD EPYC), summing to 59 s.", "Together these used 20 vCPU-minutes."]}}